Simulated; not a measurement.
{"formula": "Na2In2GeSe6", "space_group": "Cc", "property": "an insulator's quasiparticle gap, as photoemission measures it", "method": {"name": "a repeat of G₀W₀, starting from the crystal as relaxed in r²SCAN+rVV10", "program": "VASP 6.6.1", "settings": {"start": "r²SCAN"}, "as_run": ["G₀W₀ was repeated only on a coarser k-mesh and with the smaller bases, with no estimate of the repeat's own error. The corrections for finer meshes and for the largest basis are our DFT code's in both results, and are unchecked."], "by_quantity": ["band gap, least direct gap: G₀W₀ from r²SCAN"], "the_first_calculation_in_general": "One step of many-body perturbation theory corrects a starting functional's band edges for screened exchange and correlation. Excitons, phonons and spin–orbit coupling, which usually lower absorption edges, are left out. Started from r²SCAN it averaged 0.1 eV above 24 simple solids' measured gaps, and started from HSE06 0.3, scattering by 0.2. From r²SCAN, shallow filled d levels left gaps too narrow, by 1.4 eV in CuCl and 0.5 in ZnO, probably partly because our basis is incomplete. Our DFT code calculates the quasiparticle levels. Our own scripts extrapolate them in plane waves and k-points, interpolate the corrections onto the crystal's denser bands, and for heavy atoms may estimate spin–orbit coupling from its effect in r²SCAN."}, "notes": ["VASP repeated G₀W₀ from r²SCAN on the ground state's structure, with its own PAW files, on 1 k-point. VASP also repeated the runs that extrapolate the basis, up to a cutoff of 165 eV in the screening, on a coarse mesh. The corrections for finer meshes and higher cutoffs are our DFT code's."], "caution": "Some of these results are doubtful; see the notes after them.", "values": {"band_gap_by_G₀W₀_from_r²SCAN_in_eV": 3.04, "least_direct_gap_by_G₀W₀_from_r²SCAN_in_eV": 3.04, "excess_of_the_least_direct_gap_over_the_band_gap_by_G₀W₀_from_r²SCAN_in_eV": 0}, "structure": {"cell": {"a": 12.725, "b": 8.096, "c": 12.822, "beta": 108.9}, "sites": [["Na", "4a", 0, 0.0763, 0], ["Na", "4a", 0.2184, 0.3052, 0.67], ["In", "4a", 0.0364, 0.4209, 0.3135], ["In", "4a", 0.3513, 0.0644, 0.0087], ["Ge", "4a", 0.2903, 0.226, 0.2551], ["Se", "4a", 0.0185, 0.2758, 0.4854], ["Se", "4a", 0.2103, 0.0038, 0.8112], ["Se", "4a", 0.213, 0.2578, 0.0636], ["Se", "4a", 0.25, 0.4603, 0.3461], ["Se", "4a", 0.4143, 0.2005, 0.6268], ["Se", "4a", 0.4847, 0.235, 0.2999]], "relaxed_in": "r²SCAN+rVV10", "starting_structure": "a measured one from the Crystallography Open Database"}, "notes_on_the_results": {"notes": ["Band gap by G₀W₀: 3.04 eV with VASP's runs in place of those of our DFT code, against 3.00 from our DFT code alone.", "G₀W₀ was repeated only on a coarser k-mesh and with the smaller bases, with no estimate of the repeat's own error. The corrections for finer meshes and for the largest basis are our DFT code's in both results, and are unchecked."]}, "run_times": {"this_calculation": ["VASP, G₀W₀@r²SCAN quasiparticle energies with their ground state, 3 runs (22 atoms, 1 k-point): from 12 min (1,620 bands, 100 eV screening cutoff) to 41 min (3,240 bands, 165 eV screening cutoff) on 60 vCPUs, summing to 94 min."]}}